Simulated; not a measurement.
{"formula": "Co2WAl", "space_group": "P4/mmm", "property": "magnetic ordering temperature, exchange couplings and magnons", "method": {"name": "r²SCAN linear response, with a classical Monte Carlo", "program": "The DFT code and UppASD 6.0.2"}, "notes": ["The spins are turned slightly, with all the electrons free to relax, and the energy is mapped on E = −Σ J e·e over pairs of unit vectors, so a positive J favours parallel spins.", "The Curie–Weiss temperature is much rougher than an ordering temperature, and can have the wrong sign where couplings compete.", "A coupling's neighbours are the number of such pairs that an atom of its first site has, on average.", "The values leave out spin–orbit coupling.", "The remaining notes are on the crystal's structure and ground state.", "r²SCAN puts the magnetic metals Cr, Fe and Co too low in energy beside many of their compounds, so one that has been made can seem unstable, most of all where that element is among its competing phases.", "r²SCAN can give a metal moments that are too large, or that the real one lacks, and can choose the wrong order."], "caution": "Some of these results are doubtful; see the notes after them.", "structure": {"cell": {"a": 2.757, "c": 6.514}, "sites": [["Co", "2g", 0, 0, 0.267], ["W", "1c", 0.5, 0.5, 0], ["Al", "1d", 0.5, 0.5, 0.5]], "relaxed_in": "r²SCAN", "starting_structure": "a calculated one from the Alexandria database"}, "values": {"neel_temperature_K": 440, "mean_field_temperature_K": 656, "curie_weiss_temperature_K": -758, "model_keeps_the_order": true, "magnon_bandwidth_meV": 408, "fastest_magnon_speed_km_per_s": 110, "mean_spins_with_what_they_induce_μB": {"Co": 1.05}, "chief_couplings": [{"pair": "Co–Co", "distance_Å": 2.76, "neighbours": 4, "spins": "opposed", "J_meV": -33.1}, {"pair": "Co–Co", "distance_Å": 3.04, "neighbours": 1, "spins": "parallel", "J_meV": 17.7}, {"pair": "Co–Co", "distance_Å": 3.48, "neighbours": 1, "spins": "opposed", "J_meV": -35.8}, {"pair": "Co–Co", "distance_Å": 3.9, "neighbours": 4, "spins": "parallel", "J_meV": -5.6}, {"pair": "Co–Co", "distance_Å": 4.1, "neighbours": 4, "spins": "opposed", "J_meV": -5.4}, {"pair": "Co–Co", "distance_Å": 5.51, "neighbours": 4, "spins": "parallel", "J_meV": -4.3}]}, "ground_state": {"method": "r²SCAN", "program": "dft", "energy_above_hull_meV_per_atom": 65, "magnetic_order": "antiferromagnetic"}, "notes_on_the_results": {"notes": ["The state that began with all its spins parallel has lost its moments, and lies 62 meV per spin above this order in r²SCAN, which is far less than parallel spins do in the model. So its spins don't follow the model, and none of these values can be relied on.", "In this calculation it is a metal.", "All of one atom's couplings add up to: Co +170 meV. In such a sum each counts as positive where it favours this order. The model fades them out between 12 and 24 Å, and each sum is of the faded ones, though the chief couplings are given whole. In the model, parallel spins lie 183 meV per spin above this order, with the structure held.", "In the model this order is stable against every small turn, so no spiral, canting or other order lies lower.", "Moments this small change their size as they turn, which the model leaves out, so the temperatures may be wrong by a factor of two or more. Couplings that oppose this order cancel 34% of those that favour it. The Monte Carlo's figure is sensitive to errors in that share.", "The magnons are from linear spin-wave theory without anisotropy. The long waves' speed in the slowest direction couldn't be settled. The higher magnons would be broadened by the electrons' spin flips. The model holds these small moments at a fixed size, so its magnons may be far off.", "The response is on a k-mesh of 1,125 points, with a smearing of 0.1 eV.", "A metal's distant couplings converge slowly. In our test on 142 metals of up to 16 atoms, by the force theorem, a k-mesh 1.5 times as fine, with the couplings faded out by 36 Å, changed the mean-field temperature by a median 1%. It changed those stiffnesses and magnon speeds that we would give as values by a median 3%, and one in ten by over 14%, and it reversed the order's stability against small turns in 9 of the metals."]}, "run_times": {"this_property": ["r²SCAN single point (8 atoms, 147 k-points, spin-polarised, light settings): 8 s on 4 vCPUs (AMD EPYC).", "r²SCAN single point with exchange couplings (8 atoms, 1,125 k-points, spin-polarised): 11 min on 4 vCPUs (Intel Xeon).", "UppASD, classical Heisenberg Monte Carlo temperature scan with the model's ground state and spin waves (4 spins and 4,740 couplings per cell, supercells of some thousands of spins): 8.9 min on 4 vCPUs (AMD EPYC).", "Together these used 81 vCPU-minutes."]}}